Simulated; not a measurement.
{"material": "ScPd on Ge(111)", "family": "metallic compounds on silicon and germanium", "design": {"semiconductor": "Ge", "face": "(111)", "contact": "ScPd"}, "name": "ScPd on Ge(111)", "semiconductor": "Ge", "semiconductor_face": "(111)", "contact": "ScPd", "contact_structure": "relaxed from COD 1523179", "contact_space_group": "Pm-3m", "spin": "none, so any magnetic order is left out", "terminating_element": null, "segregated_element": null, "method": "Periodic cells of alternating semiconductor and contact, each with two interfaces and its own orientation of the contact, which takes the strain. The learned potential PET-MAD chose each cell's endings and arrangement. Our DFT code then relaxed all but the semiconductor's middle in r²SCAN (PAW, 480 eV). A barrier joins r²SCAN's Fermi level to the bulk's HSE06 band edges through the electrostatic potential in that middle, with spin–orbit coupling in the valence edge. It and the interface energy are means of the cell's two interfaces. The interface energy is against the bulk semiconductor and the strained contact, whose strain energy is the learned potential's, at the chemical potentials given, and against the pure element for any added atoms. A relaxation has settled once its forces are under 0.12 eV/Å and the next step promises under 0.03 eV, or once they are under 0.35 eV/Å and two steps have gained under 0.03 eV.", "check_against_measurements": {"summary": "This method failed its comparison with measurements on such contacts. Against published barriers of 12 compound contacts on Si and Ge, half of them sputtered nitrides and most with one reading, it was 0.30 eV off (root mean square). The difference between two contacts was 0.36 eV off, which is worse than the 0.26 eV of predicting none, and had the right sign in only 7 of 18 pairs that differ by 0.2 eV or more. Three of the nitrides, including the worst miss, had an amorphous layer at the interface, which the calculation lacks, but it fails without them too. SiGe and interface energies are unchecked. So these values are this method's, and aren't known to be a real contact's.", "properties": {}}, "known_limit": "In the comparison with measurements, six of the seven contacts on Ge whose electron barriers were calculated under 0.35 eV measure 0.49 to 0.60 eV. So a low calculated electron barrier on Ge, or a high one for holes, is probably not a real contact's.", "notes": ["every interface is clean and at 0 K; the search lets the outer 3 to 4 Å of each crystal mix, which for a reactive metal can take up most or all of the contact, as that may be only 11 Å thick", "the search is short and can miss the lowest arrangement, and the barriers have no image lowering or band bending", "the k-mesh is shifted to leave out the zone's centre, so states at a band's very edge aren't sampled; a negative barrier means that the Fermi level lies in the band, and its size is rough", "VASP supplied the band edges' small steps from the k-mesh to the true extrema, and the spin–orbit shift"], "caution": "Some of these results are doubtful; see the notes after them.", "electron_barrier_eV": 0.31, "hole_barrier_eV": 0.35, "hse06_band_gap_eV": 0.65, "interface_energy_J_per_m2": 0.11, "values_are": "means over the cells", "cells_without_a_result": 0, "barrier_standard_error_eV": 0.1, "barrier_standard_error_is": "from the 0.14 eV by which such a contact's cells usually scatter", "chemical_potentials_against_the_elements_eV": {"Ge": 0.0, "Sc": -0.93, "Pd": -0.93}, "cells": [{"contact_face": "(111)", "contact_strains_percent": [-0.5, -0.5], "area_angstrom2": 55.8, "formula": "Ge61Pd21Sc23", "electron_barrier_eV": 0.41, "hole_barrier_eV": 0.25, "interface_energy_J_per_m2": 0.12, "rough_electron_barriers_at_the_semiconductors_upper_and_lower_faces_from_the_field_in_its_middle_eV": [0.29, 0.52], "depth_of_the_deepest_atom_whose_bonding_differs_from_the_bulks_angstrom": 4.1, "k_mesh": [4, 4, 1], "largest_force_eV_per_angstrom": 0.071, "relaxation_settled": true, "thickest_mixed_layer_angstrom": 3.3, "contact_atoms": 44, "contact_atoms_over_3.6_angstrom_from_the_semiconductors": 20, "structure_from_the_learned_potential": {"lattice_angstrom": [[8.027, 0.0, 0.0], [-4.013, 6.951, 0.0], [0.287, -1.783, 38.58]], "species": ["Pd", "Pd", "Pd", "Sc", "Sc", "Sc", "Pd", "Pd", "Ge", "Ge", "Ge", "Sc", "Pd", "Ge", "Ge", "Sc", "Ge", "Ge", "Sc", "Sc", "Ge", "Ge", "Ge", "Ge", "Ge", "Ge", "Ge", "Ge", "Ge", "Ge", "Ge", "Ge", "Ge", "Ge", "Ge", "Ge", "Ge", "Ge", "Ge", "Ge", "Ge", "Ge", "Ge", "Ge", "Ge", "Ge", "Ge", "Ge", "Ge", "Ge", "Ge", "Ge", "Ge", "Ge", "Ge", "Ge", "Ge", "Ge", "Ge", "Ge", "Ge", "Ge", "Ge", "Ge", "Ge", "Ge", "Ge", "Ge", "Sc", "Ge", "Ge", "Ge", "Ge", "Ge", "Ge", "Pd", "Pd", "Pd", "Sc", "Sc", "Sc", "Pd", "Pd", "Pd", "Sc", "Sc", "Sc", "Pd", "Pd", "Pd", "Sc", "Sc", "Sc", "Pd", "Pd", "Pd", "Sc", "Sc", "Sc", "Pd", "Pd", "Pd", "Sc", "Sc", "Sc"], "cartesian_positions_angstrom": [[2.728, 2.04, -16.384], [6.616, -0.084, -16.358], [-1.262, 4.489, -15.922], [1.292, -0.127, -15.135], [5.328, 2.25, -15.043], [1.485, 4.372, -14.908], [4.136, -0.177, -14.593], [-0.144, 2.225, -14.137], [4.161, 4.57, -13.997], [2.625, 1.836, -13.751], [6.689, -0.072, -13.798], [-1.248, 4.91, -12.992], [4.47, 2.671, -12.24], [1.393, 5.556, -12.062], [1.335, 0.135, -11.978], [1.261, 2.887, -11.547], [3.776, 0.449, -11.124], [-1.47, 3.507, -10.839], [6.666, 0.856, -11.094], [4.025, 4.795, -10.739], [2.01, 3.455, -8.846], [-4.008, 6.944, -8.752], [3.983, 0.041, -8.649], [-1.969, 3.474, -8.475], [0.086, 4.66, -7.801], [1.978, 1.191, -7.808], [6.024, 1.112, -7.77], [3.958, 4.628, -7.774], [2.007, 1.158, -5.325], [0.0, 4.634, -5.325], [6.02, 1.158, -5.325], [4.013, 4.634, -5.325], [4.013, 2.317, -4.506], [2.007, 5.793, -4.506], [0.0, 2.317, -4.506], [-2.007, 5.793, -4.506], [4.013, 2.317, -2.048], [2.007, 5.793, -2.048], [0.0, 2.317, -2.048], [-2.007, 5.793, -2.048], [-2.007, 3.476, -1.229], [-4.013, 6.951, -1.229], [2.007, 3.476, -1.229], [0.0, 6.951, -1.229], [6.02, 3.476, 1.229], [4.013, 6.951, 1.229], [2.007, 3.476, 1.229], [0.0, 6.951, 1.229], [0.0, 4.634, 2.048], [2.007, 1.158, 2.048], [4.013, 4.634, 2.048], [6.02, 1.158, 2.048], [0.0, 4.634, 4.506], [2.007, 1.158, 4.506], [4.013, 4.634, 4.506], [6.02, 1.158, 4.506], [2.007, 5.793, 5.325], [4.013, 2.317, 5.325], [-2.007, 5.793, 5.325], [0.0, 2.317, 5.325], [1.981, 5.836, 7.73], [-1.999, 5.739, 7.791], [-0.068, 2.308, 7.794], [4.0, 2.366, 7.85], [3.985, 0.015, 8.575], [1.95, 3.545, 8.624], [4.021, 6.844, 8.707], [5.97, 3.492, 8.865], [-0.179, 2.184, 10.609], [1.842, 4.634, 10.883], [0.091, 6.583, 10.984], [4.135, 5.887, 11.117], [-2.304, 3.993, 11.636], [5.736, 1.084, 12.119], [1.667, 2.636, 12.532], [-0.051, 4.681, 12.654], [0.181, 0.472, 13.057], [4.132, 2.726, 13.259], [2.911, 0.223, 13.494], [2.81, 5.104, 13.631], [-1.117, 2.709, 13.997], [5.558, 0.407, 14.809], [-2.525, 5.048, 14.762], [1.613, 2.59, 15.037], [0.227, 5.0, 15.663], [0.257, 0.326, 15.842], [4.234, 2.692, 15.87], [-1.017, 2.683, 16.809], [2.834, 5.013, 16.531], [2.957, 0.287, 16.537], [5.6, 0.363, 17.655], [1.619, 2.678, 17.763], [-2.435, 4.991, 17.627], [0.219, 4.994, 18.477], [0.226, 0.414, 18.742], [4.36, 2.689, 18.765], [-1.074, 2.696, 19.658], [2.942, 5.019, 19.516], [2.954, 0.34, 19.504], [5.631, 0.403, 20.604], [1.703, 2.628, 20.66], [-2.494, 5.031, 20.574], [0.278, 4.925, 21.381], [0.279, 0.438, 21.561], [4.307, 2.687, 21.553]]}, "structure_relaxed_in_r2scan": {"lattice_angstrom": [[8.027, 0.0, 0.0], [-4.013, 6.951, 0.0], [0.29, -1.823, 38.634]], "species": ["Pd", "Pd", "Pd", "Sc", "Sc", "Sc", "Pd", "Pd", "Ge", "Ge", "Ge", "Sc", "Pd", "Ge", "Ge", "Sc", "Ge", "Ge", "Sc", "Sc", "Ge", "Ge", "Ge", "Ge", "Ge", "Ge", "Ge", "Ge", "Ge", "Ge", "Ge", "Ge", "Ge", "Ge", "Ge", "Ge", "Ge", "Ge", "Ge", "Ge", "Ge", "Ge", "Ge", "Ge", "Ge", "Ge", "Ge", "Ge", "Ge", "Ge", "Ge", "Ge", "Ge", "Ge", "Ge", "Ge", "Ge", "Ge", "Ge", "Ge", "Ge", "Ge", "Ge", "Ge", "Ge", "Ge", "Ge", "Ge", "Sc", "Ge", "Ge", "Ge", "Ge", "Ge", "Ge", "Pd", "Pd", "Pd", "Sc", "Sc", "Sc", "Pd", "Pd", "Pd", "Sc", "Sc", "Sc", "Pd", "Pd", "Pd", "Sc", "Sc", "Sc", "Pd", "Pd", "Pd", "Sc", "Sc", "Sc", "Pd", "Pd", "Pd", "Sc", "Sc", "Sc"], "cartesian_positions_angstrom": [[2.71, 2.062, -16.375], [6.618, -0.021, -16.38], [-1.274, 4.526, -15.967], [1.31, -0.097, -15.168], [5.342, 2.284, -15.081], [1.488, 4.384, -14.941], [4.153, -0.143, -14.605], [-0.157, 2.223, -14.222], [4.161, 4.582, -14.019], [2.644, 1.832, -13.73], [6.714, -0.06, -13.834], [-1.245, 4.894, -13.015], [4.491, 2.625, -12.224], [1.41, 5.57, -12.079], [1.376, 0.137, -11.91], [1.242, 2.902, -11.576], [3.806, 0.418, -11.109], [-1.457, 3.492, -10.853], [6.724, 0.828, -11.09], [4.042, 4.781, -10.752], [2.008, 3.449, -8.848], [-4.027, 6.923, -8.718], [3.969, 0.016, -8.647], [-1.965, 3.455, -8.488], [0.078, 4.644, -7.799], [1.969, 1.18, -7.803], [6.004, 1.097, -7.76], [3.953, 4.617, -7.772], [2.007, 1.158, -5.325], [0.0, 4.634, -5.325], [6.02, 1.158, -5.325], [4.013, 4.634, -5.325], [4.013, 2.317, -4.506], [2.007, 5.793, -4.506], [0.0, 2.317, -4.506], [-2.007, 5.793, -4.506], [4.013, 2.317, -2.048], [2.007, 5.793, -2.048], [0.0, 2.317, -2.048], [-2.007, 5.793, -2.048], [-2.007, 3.476, -1.229], [-4.013, 6.951, -1.229], [2.007, 3.476, -1.229], [0.0, 6.951, -1.229], [6.02, 3.476, 1.229], [4.013, 6.951, 1.229], [2.007, 3.476, 1.229], [0.0, 6.951, 1.229], [0.0, 4.634, 2.048], [2.007, 1.158, 2.048], [4.013, 4.634, 2.048], [6.02, 1.158, 2.048], [0.0, 4.634, 4.506], [2.007, 1.158, 4.506], [4.013, 4.634, 4.506], [6.02, 1.158, 4.506], [2.007, 5.793, 5.325], [4.013, 2.317, 5.325], [-2.007, 5.793, 5.325], [0.0, 2.317, 5.325], [1.978, 5.839, 7.718], [-1.995, 5.732, 7.788], [-0.066, 2.324, 7.791], [4.009, 2.354, 7.845], [3.99, 0.009, 8.58], [1.961, 3.553, 8.609], [4.017, 6.842, 8.688], [5.966, 3.483, 8.86], [-0.242, 2.177, 10.618], [1.876, 4.629, 10.874], [0.137, 6.608, 10.989], [4.164, 5.895, 11.11], [-2.281, 4.042, 11.676], [5.726, 1.11, 12.16], [1.678, 2.613, 12.494], [-0.007, 4.657, 12.608], [0.229, 0.485, 13.05], [4.118, 2.799, 13.267], [2.924, 0.228, 13.504], [2.759, 5.136, 13.661], [-1.121, 2.737, 13.991], [5.539, 0.452, 14.794], [-2.552, 5.061, 14.776], [1.615, 2.579, 15.012], [0.195, 5.02, 15.708], [0.236, 0.339, 15.843], [4.23, 2.712, 15.893], [-1.047, 2.682, 16.791], [2.804, 5.019, 16.511], [2.923, 0.311, 16.544], [5.592, 0.356, 17.672], [1.624, 2.682, 17.763], [-2.467, 5.017, 17.653], [0.193, 4.995, 18.504], [0.239, 0.411, 18.734], [4.359, 2.663, 18.779], [-1.061, 2.698, 19.633], [2.925, 5.028, 19.523], [2.957, 0.332, 19.533], [5.65, 0.412, 20.654], [1.708, 2.662, 20.678], [-2.472, 5.013, 20.596], [0.282, 4.922, 21.418], [0.277, 0.452, 21.548], [4.321, 2.682, 21.548]]}}, {"contact_face": "(100)", "contact_strains_percent": [5.5, 1.6], "area_angstrom2": 69.7, "formula": "Ge72Pd23Sc27", "electron_barrier_eV": 0.21, "hole_barrier_eV": 0.44, "interface_energy_J_per_m2": 0.09, "rough_electron_barriers_at_the_semiconductors_upper_and_lower_faces_from_the_field_in_its_middle_eV": [0.07, 0.34], "depth_of_the_deepest_atom_whose_bonding_differs_from_the_bulks_angstrom": 3.4, "k_mesh": [4, 4, 1], "largest_force_eV_per_angstrom": 0.098, "relaxation_settled": true, "thickest_mixed_layer_angstrom": 3.5, "contact_atoms": 50, "contact_atoms_over_3.6_angstrom_from_the_semiconductors": 22, "structure_from_the_learned_potential": {"lattice_angstrom": [[0.0, 6.951, 0.0], [-10.033, -3.476, 0.0], [2.907, 1.362, 36.433]], "species": ["Sc", "Sc", "Sc", "Sc", "Sc", "Sc", "Pd", "Pd", "Pd", "Pd", "Pd", "Pd", "Ge", "Sc", "Sc", "Sc", "Sc", "Sc", "Ge", "Ge", "Ge", "Ge", "Ge", "Ge", "Sc", "Sc", "Ge", "Ge", "Ge", "Ge", "Ge", "Ge", "Ge", "Ge", "Ge", "Ge", "Ge", "Ge", "Ge", "Ge", "Ge", "Ge", "Ge", "Ge", "Ge", "Ge", "Ge", "Ge", "Ge", "Ge", "Ge", "Ge", "Ge", "Ge", "Ge", "Ge", "Ge", "Ge", "Ge", "Ge", "Ge", "Ge", "Ge", "Ge", "Ge", "Ge", "Ge", "Ge", "Ge", "Ge", "Ge", "Ge", "Ge", "Ge", "Ge", "Ge", "Ge", "Ge", "Ge", "Ge", "Ge", "Ge", "Ge", "Ge", "Ge", "Ge", "Sc", "Sc", "Ge", "Ge", "Ge", "Ge", "Ge", "Pd", "Pd", "Pd", "Pd", "Pd", "Sc", "Sc", "Sc", "Sc", "Sc", "Sc", "Pd", "Pd", "Pd", "Pd", "Pd", "Pd", "Sc", "Sc", "Sc", "Sc", "Sc", "Sc", "Pd", "Pd", "Pd", "Pd", "Pd", "Pd"], "cartesian_positions_angstrom": [[-8.071, -1.318, -16.365], [-8.044, 2.238, -16.267], [-4.656, 2.144, -16.27], [-1.39, 5.618, -16.258], [-4.729, -1.21, -16.222], [-1.379, 2.253, -16.07], [-6.144, 3.813, -14.889], [-9.966, -3.145, -14.814], [-6.436, 0.648, -14.72], [-9.604, 0.644, -14.697], [-2.967, 0.352, -14.654], [-3.161, 4.031, -14.693], [-8.042, -1.309, -13.656], [-7.984, 2.924, -13.032], [-4.489, 2.064, -13.032], [-1.513, 5.54, -12.945], [-4.963, -1.471, -12.88], [-1.09, 1.972, -12.74], [-9.388, 0.533, -12.106], [-6.624, 0.549, -12.108], [-3.261, 0.18, -11.322], [-2.888, 3.67, -11.288], [-10.035, -3.338, -11.093], [-5.834, 3.635, -11.09], [-7.961, -1.522, -10.849], [-7.975, 1.922, -10.124], [-3.928, -0.023, -8.838], [-2.097, 3.452, -8.83], [-0.061, 6.921, -8.624], [-5.936, 3.458, -8.611], [-8.03, -0.124, -8.484], [-0.076, 4.557, -7.814], [-5.938, 1.079, -7.81], [-2.059, 1.185, -7.804], [-3.953, 4.673, -7.79], [-8.024, -2.444, -7.745], [-8.027, -2.317, -5.325], [-4.013, 4.634, -5.325], [-6.02, 1.158, -5.325], [0.0, 4.634, -5.325], [-2.007, 1.158, -5.325], [-6.02, -1.158, -4.506], [-2.007, 5.793, -4.506], [-4.013, 2.317, -4.506], [-8.027, 2.317, -4.506], [0.0, 2.317, -4.506], [-6.02, -1.158, -2.048], [-2.007, 5.793, -2.048], [-4.013, 2.317, -2.048], [-8.027, 2.317, -2.048], [0.0, 2.317, -2.048], [-4.013, 0.0, -1.229], [0.0, 6.951, -1.229], [-2.007, 3.476, -1.229], [-6.02, 3.476, -1.229], [-8.027, 0.0, -1.229], [-4.013, 0.0, 1.229], [0.0, 6.951, 1.229], [-2.007, 3.476, 1.229], [-6.02, 3.476, 1.229], [-8.027, 0.0, 1.229], [-2.007, 1.158, 2.048], [-8.027, -2.317, 2.048], [0.0, 4.634, 2.048], [-4.013, 4.634, 2.048], [-6.02, 1.158, 2.048], [-2.007, 1.158, 4.506], [-8.027, -2.317, 4.506], [0.0, 4.634, 4.506], [-4.013, 4.634, 4.506], [-6.02, 1.158, 4.506], [0.0, 2.317, 5.325], [-6.02, -1.158, 5.325], [-8.027, 2.317, 5.325], [-2.007, 5.793, 5.325], [-4.013, 2.317, 5.325], [-2.075, 5.741, 7.753], [-8.105, 2.313, 7.781], [-4.021, 2.283, 7.806], [-0.04, 2.335, 7.806], [-6.043, -1.156, 7.824], [-0.138, -0.022, 8.627], [-6.063, 3.389, 8.647], [-2.033, 3.468, 8.698], [-3.976, -0.013, 8.73], [-8.052, 0.055, 8.735], [-8.082, -2.437, 10.163], [-4.783, 4.687, 10.673], [-0.556, 0.087, 11.132], [-3.172, 0.272, 11.123], [-1.779, 3.412, 11.172], [-7.931, 0.475, 11.29], [-6.419, 2.542, 11.833], [-3.807, 2.406, 12.199], [-9.832, -1.302, 12.239], [-6.888, -1.656, 12.407], [-10.126, 1.484, 12.382], [-3.16, 5.166, 12.594], [-5.126, 0.285, 13.396], [-8.543, 3.497, 13.604], [-1.764, 0.208, 13.678], [-5.159, 3.822, 13.983], [-1.724, 3.443, 13.994], [-8.359, 0.146, 14.049], [-3.587, 1.811, 15.374], [-10.048, -1.693, 15.414], [-0.161, 5.373, 15.418], [-3.306, 5.396, 15.454], [-6.781, 1.912, 15.499], [-6.955, -1.704, 15.494], [-5.121, 3.58, 17.058], [-8.5, 3.524, 16.961], [-1.81, 0.184, 16.954], [-5.178, 0.046, 16.808], [-8.5, 0.127, 17.145], [-1.799, 3.595, 17.038], [-3.534, 1.805, 18.587], [-6.766, 1.813, 18.649], [-0.199, 5.336, 18.57], [-3.419, 5.364, 18.516], [-6.885, -1.638, 18.56], [-0.078, 1.813, 18.577]]}, "structure_relaxed_in_r2scan": {"lattice_angstrom": [[0.0, 6.951, 0.0], [-10.033, -3.476, 0.0], [2.9, 1.343, 36.41]], "species": ["Sc", "Sc", "Sc", "Sc", "Sc", "Sc", "Pd", "Pd", "Pd", "Pd", "Pd", "Pd", "Ge", "Sc", "Sc", "Sc", "Sc", "Sc", "Ge", "Ge", "Ge", "Ge", "Ge", "Ge", "Sc", "Sc", "Ge", "Ge", "Ge", "Ge", "Ge", "Ge", "Ge", "Ge", "Ge", "Ge", "Ge", "Ge", "Ge", "Ge", "Ge", "Ge", "Ge", "Ge", "Ge", "Ge", "Ge", "Ge", "Ge", "Ge", "Ge", "Ge", "Ge", "Ge", "Ge", "Ge", "Ge", "Ge", "Ge", "Ge", "Ge", "Ge", "Ge", "Ge", "Ge", "Ge", "Ge", "Ge", "Ge", "Ge", "Ge", "Ge", "Ge", "Ge", "Ge", "Ge", "Ge", "Ge", "Ge", "Ge", "Ge", "Ge", "Ge", "Ge", "Ge", "Ge", "Sc", "Sc", "Ge", "Ge", "Ge", "Ge", "Ge", "Pd", "Pd", "Pd", "Pd", "Pd", "Sc", "Sc", "Sc", "Sc", "Sc", "Sc", "Pd", "Pd", "Pd", "Pd", "Pd", "Pd", "Sc", "Sc", "Sc", "Sc", "Sc", "Sc", "Pd", "Pd", "Pd", "Pd", "Pd", "Pd"], "cartesian_positions_angstrom": [[-8.079, -1.306, -16.362], [-8.035, 2.256, -16.257], [-4.65, 2.149, -16.25], [-1.389, 5.619, -16.25], [-4.744, -1.177, -16.241], [-1.367, 2.286, -16.08], [-6.159, 3.828, -14.929], [-9.962, -3.143, -14.856], [-6.483, 0.669, -14.704], [-9.575, 0.65, -14.695], [-2.941, 0.403, -14.707], [-3.194, 4.098, -14.762], [-8.031, -1.269, -13.65], [-7.982, 2.981, -13.02], [-4.446, 2.101, -13.035], [-1.562, 5.564, -12.947], [-5.001, -1.468, -12.877], [-1.05, 1.968, -12.725], [-9.411, 0.587, -12.114], [-6.59, 0.609, -12.091], [-3.364, 0.161, -11.268], [-2.802, 3.634, -11.231], [-10.009, -3.337, -11.098], [-5.858, 3.649, -11.097], [-7.963, -1.473, -10.87], [-7.988, 1.923, -10.102], [-3.948, -0.03, -8.81], [-2.088, 3.441, -8.803], [-0.057, 6.926, -8.632], [-5.943, 3.455, -8.624], [-8.032, -0.132, -8.475], [-0.059, 4.552, -7.806], [-5.962, 1.07, -7.801], [-2.058, 1.165, -7.795], [-3.958, 4.652, -7.784], [-8.024, -2.454, -7.745], [-8.027, -2.317, -5.325], [-4.013, 4.634, -5.325], [-6.02, 1.158, -5.325], [0.0, 4.634, -5.325], [-2.007, 1.158, -5.325], [-6.02, -1.158, -4.506], [-2.007, 5.793, -4.506], [-4.013, 2.317, -4.506], [-8.027, 2.317, -4.506], [0.0, 2.317, -4.506], [-6.02, -1.158, -2.048], [-2.007, 5.793, -2.048], [-4.013, 2.317, -2.048], [-8.027, 2.317, -2.048], [0.0, 2.317, -2.048], [-4.013, 0.0, -1.229], [0.0, 6.951, -1.229], [-2.007, 3.476, -1.229], [-6.02, 3.476, -1.229], [-8.027, 0.0, -1.229], [-4.013, 0.0, 1.229], [0.0, 6.951, 1.229], [-2.007, 3.476, 1.229], [-6.02, 3.476, 1.229], [-8.027, 0.0, 1.229], [-2.007, 1.158, 2.048], [-8.027, -2.317, 2.048], [0.0, 4.634, 2.048], [-4.013, 4.634, 2.048], [-6.02, 1.158, 2.048], [-2.007, 1.158, 4.506], [-8.027, -2.317, 4.506], [0.0, 4.634, 4.506], [-4.013, 4.634, 4.506], [-6.02, 1.158, 4.506], [0.0, 2.317, 5.325], [-6.02, -1.158, 5.325], [-8.027, 2.317, 5.325], [-2.007, 5.793, 5.325], [-4.013, 2.317, 5.325], [-2.09, 5.733, 7.756], [-8.093, 2.321, 7.782], [-4.012, 2.288, 7.803], [-0.024, 2.331, 7.796], [-6.052, -1.167, 7.82], [-0.145, -0.034, 8.611], [-6.056, 3.391, 8.642], [-2.014, 3.453, 8.706], [-3.986, -0.013, 8.736], [-8.036, 0.049, 8.734], [-8.097, -2.433, 10.137], [-4.844, 4.621, 10.75], [-0.552, 0.114, 11.109], [-3.152, 0.288, 11.094], [-1.781, 3.44, 11.169], [-7.95, 0.461, 11.272], [-6.438, 2.447, 11.959], [-3.815, 2.413, 12.192], [-9.826, -1.279, 12.226], [-6.911, -1.641, 12.41], [-10.133, 1.509, 12.391], [-3.142, 5.17, 12.61], [-5.058, 0.238, 13.423], [-8.548, 3.517, 13.636], [-1.733, 0.203, 13.691], [-5.146, 3.838, 14.012], [-1.708, 3.419, 14.009], [-8.327, 0.185, 14.055], [-3.608, 1.808, 15.378], [-10.011, -1.677, 15.406], [-0.166, 5.357, 15.417], [-3.286, 5.394, 15.46], [-6.768, 1.979, 15.469], [-6.966, -1.724, 15.492], [-5.115, 3.606, 17.06], [-8.516, 3.516, 16.974], [-1.81, 0.209, 16.932], [-5.194, 0.042, 16.794], [-8.509, 0.132, 17.132], [-1.802, 3.602, 17.057], [-3.554, 1.794, 18.572], [-6.761, 1.826, 18.637], [-0.219, 5.335, 18.548], [-3.409, 5.406, 18.477], [-6.899, -1.644, 18.525], [-0.067, 1.817, 18.554]]}}], "notes_on_the_results": {"notes": ["the chemical potentials given are in the middle of the range that the two crystals allow; the search could add or remove atoms at those, as if from a reservoir, and the interface energy includes what that gained; had the two crystals been their only source, with pure elements left over, the same cells would give about 0.5 J/m², or less if those elements reacted in turn", "at electron barriers under 0.28 eV the Fermi level is inside r²SCAN's own conduction band, whose electrons may hold the barrier up", "in all of its cells the two crystals have mixed, so the interface isn't abrupt: the barrier there is that of the mixed layer found, and not of the contact's own crystal and face, and the interface energy includes the heat of that reaction, as far as this thin cell and short search let it go"]}, "run_times": ["structure search with the learned potential PET-MAD, 2 runs (105 to 122 atoms): 595 to 708 s each on 16 vCPUs (AMD EPYC).", "r²SCAN relaxation in our DFT code, 2 runs (105 to 122 atoms): 94 to 113 s each on 16 vCPUs (AMD EPYC).", "r²SCAN single point in our DFT code (105 atoms): 583 s on 16 vCPUs (AMD EPYC).", "r²SCAN single point in our DFT code (122 atoms): 193 s on 16 vCPUs (AMD EPYC)."]}